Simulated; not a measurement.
{"formula": "MgAu8", "space_group": "I4/mmm", "property": "Bader charges", "method": {"name": "r²SCAN, with Bader's analysis of the density", "program": "our DFT code", "known_error": "In our tests on over 100 crystals, our DFT code's and VASP's mean charges of an element differed by 0.01 e in the median, and by about 0.3 e at most, in perchlorates, where our DFT code's match a calculation with all the electrons."}, "notes": ["Sites are numbered by element in the order of the structure's list, and are given only where an element's atoms differ by 0.05 e or more.", "A Bader charge is not an oxidation state: in a salt it's usually smaller, and in an alloy it also counts how the atoms share the space.", "Our own script averages the atoms' charges, and gives any maximum of the density on a bond between two like atoms of a non-metal or metalloid to those atoms.", "Electrons between the atoms, as in an electride, count as an atom's unless the density has a maximum there.", "The values leave out spin–orbit coupling."], "values": {"mean_charges_e": {"Mg": 1.66, "Au": -0.21}, "charges_of_unlike_sites_e": {"Au1": -0.26, "Au2": -0.15}, "mean_basin_volumes_Å3": {"Mg": 5.5, "Au": 18.9}}, "structure": {"cell": {"a": 8.728, "c": 4.118}, "sites": [["Mg", "2a", 0, 0, 0], ["Au", "8h", 0.3366, 0.3366, 0], ["Au", "8i", 0.3305, 0, 0]], "relaxed_in": "r²SCAN", "starting_structure": "a calculated one from the Alexandria database"}, "ground_state": {"method": "r²SCAN", "program": "our DFT code", "energy_above_hull_meV_per_atom": 3, "magnetic_order": "none"}, "notes_on_the_results": {"notes": ["The remaining notes are on the crystal's structure and ground state.", "The crystal's relaxation began in space group C2/m with 9 atoms in the primitive cell, and ended within 0.03 Å of the higher symmetry of space group I4/mmm."]}, "run_times": {"this_property": ["Our DFT code, r²SCAN single point with Bader charges (9 atoms, 600 k-points): 16 s on 16 vCPUs (AMD EPYC)."]}}